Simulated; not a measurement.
{"property": "adsorption energy", "adsorbate": "AlMeCl2", "adsorbate_name": "dichloro(methyl)aluminium", "adsorbate_formula": "CH3AlCl2", "surface": "bare C54-TiSi₂(001)", "series": ["Adsorption of the methylaluminium chlorides on bare C54-TiSi₂(001), changing the number of Cl", "Adsorption of compounds of Al on bare C54-TiSi₂(001), changing the ligands", "Adsorption of AlMeCl2 on bare silicides and aluminides, changing the compound"], "definition": "The energy of the slab with one adsorbate, less those of the relaxed clean slab and the free adsorbate, so that a negative one means binding. It has no zero-point, thermal or spin–orbit term.", "method": "Plane-wave PAW DFT, with a dipole correction and Gaussian smearing of 0.2 eV, extrapolated to none. r²SCAN+rVV10 relaxed the slabs at a cutoff of 570 eV with a shifted 2×2 mesh, and their energies are single points with a Γ-centred 3×3 mesh. rev-vdW-DF2, vdW-DF2 and optB88-vdW each relaxed the lowest structure and its references again, with no search of its own (so a looser form may be lower in it) and with the slab scaled to its own lattice, at 510 eV (570 for vdW-DF2 and optB88-vdW). The free adsorbate is in a box, at Γ with 0.01 eV of smearing. The DFT code's cutoffs are the middle of a smooth edge, and its single points have its search for lower electronic states. The slab's runs have no spin.", "slab": "The slab was cut from the bulk crystal, with 4 atomic layers. The lowest 2 are held at the bulk's places. Its cell has 32 Ti and 64 Si, and one adsorbate on one side, which is 0.64 per nm².", "search": "The learned potential PET-MAD with D3 and another learned potential proposed poses from 240 starts and 48 further moves. DFT took a few steps in 11 trials, and went on to relax 6. The search was for the whole molecule, and didn't look for its reactions, whose products may lie much lower. Starts were put in contact, so a barrier may lie between the gas and a structure here.", "known_errors": "This sort of face wasn't checked against measurements. On others r²SCAN+rVV10 mostly bound small adsorbates too strongly, with mean errors of 23% for atoms, radicals and CO on bare metals, 31% for other molecules there and 41% on bare conducting compounds. Against the RPA on its own structures, on Cu, Ru, Mo and TiN, r²SCAN+rVV10 bound molecules more strongly by 0.42 eV on average (44%, in 38 cases), and atoms and radicals by 0.45 eV (12%, in 17). rev-vdW-DF2 did so by 21% and 13%. In 70 random cases, two searches that were at least as thorough as this one differed by over 0.05 eV in five (by up to 1.2 eV, or about 50%), and in a sixth only one of them found a minimum with the molecule whole. So a lower structure is missed in a few per cent or more. In 25 cases, 1.3 to 2 times the area moved the energy by 0.02 eV on average (1%), and 0.19 at most. On ten metallic faces two more held layers moved CO's and O's energies by 0.06 eV on average (2%), and by 0.13 at most.", "notes": ["This four-layer slab takes a slight (2×1) distortion, which is calculated and not a measured one.", "The energies count from a single molecule, but its vapour can be largely dimers or larger clusters, from which it would bind less strongly.", "The energies here count from a higher, metastable form."], "adsorption_energy_eV": {"r²SCAN+rVV10": -2.61, "rev-vdW-DF2": -2.49, "vdW-DF2": null, "optB88-vdW": -2.56}, "why_null": {"vdW-DF2": "The slab doesn't keep its form in that functional, where atoms of the clean one moved by up to 1.0 Å."}, "agreement": "The 3 functionals agree on the sign. They span 0.12 eV, or 5% of r²SCAN+rVV10's value.", "lower_product_from_another_start": {"about": "So in r²SCAN+rVV10 the whole adsorbate is at best metastable. The barrier to this wasn't calculated and may be high, and other products may lie lower.", "binding": "2 of its Cl are each bonded to 1 Ti of the surface; its Al is bonded to 2 Si and 2 Ti of the surface; its C is bonded to 1 Ti of the surface; 1 of its H is bonded to 1 Ti of the surface. It has gone into one of the slab's bonds. Within the slab 2 Si–Si and 2 Si–Ti bonds opened and 1 Si–Ti and 1 Si–Si bonds formed.", "energy_from_the_same_zero_eV": {"r²SCAN+rVV10": -2.73, "rev-vdW-DF2": -2.52, "vdW-DF2": null, "optB88-vdW": -2.63}, "why_null": {"vdW-DF2": "The slab doesn't keep its form in that functional, where atoms of the clean one moved by up to 1.0 Å."}}, "log10_of_the_desorption_rate_per_s": {"about": "Only an estimate, which takes the binding energy for the barrier. Its prefactor of 1e16 per second is assumed, and could be off by two or three powers of ten. Each 0.1 eV of error in the energy is about another, and r²SCAN+rVV10 mostly binds too strongly, so the true rate is probably higher, and may lie outside the range. A reaction may come first.", "150 °C": {"r²SCAN+rVV10": -15, "range_over_the_functionals": [-15, -14]}, "300 °C": {"r²SCAN+rVV10": -7, "range_over_the_functionals": [-7, -6]}}, "in_r²SCAN+rVV10": {"geometry": {"about": "A bond here is a distance within 0.4 Å of the sum of two covalent radii, or 0.3 Å with H.", "binding": "2 of its Cl are each bonded to 1 Ti of the surface; its Al is bonded to 1 Si of the surface.", "bonds_to_the_surface": {"adsorbate Cl (which had bonds to 1 Al) to surface Ti": {"ang": [2.53, 2.56], "bond_index_ICOBI": [0.35, 0.34]}, "adsorbate Al (which had bonds to 1 C and 2 Cl) to surface Si": {"ang": [2.43], "bond_index_ICOBI": [0.7]}}, "height_of_its_lowest_Al_over_the_outermost_Si_and_Ti_ang": 2.42, "its_most_changed_bonds_free_and_adsorbed_ang": {"Al–Cl": [[2.087, 2.288], [2.087, 2.264]], "Al–C": [[1.923, 1.943]], "C–H": [[1.09, 1.094], [1.093, 1.094], [1.092, 1.093]]}, "angles_free_and_adsorbed_deg": {"at its bonded Al": [[116.7, 121.2, 122.1], [108.7, 109.3, 110.0]]}, "largest_move_in_the_slab_but_for_H_ang": {"Si": 0.18}, "shortest_distance_to_its_periodic_images_ang": 8.43}, "parts_of_the_energy_eV": {"straining_the_slab": 0.26, "straining_the_adsorbate": 1.16, "joining_the_two_in_those_shapes": -4.03}, "rVV10's_term_within_the_whole_eV": -0.39, "bader_charges_e": {"net_on_the_adsorbate's_atoms": -0.08, "at_its_closest_bonds_before_and_after": {"adsorbate Cl (which had bonds to 1 Al)": [-0.83, -0.83], "surface Ti": [1.23, 1.34], "adsorbate Al (which had bonds to 1 C and 2 Cl)": [2.39, 2.3], "surface Si": [-0.58, -1.09]}}, "dipole_of_the_free_adsorbate_debye": 2.0, "work_function_clean_and_covered_eV": [3.84, 4.05], "d_band_centre_of_the_clean_site_from_the_fermi_level_eV": {"Ti": 0.96}, "other_relaxed_structures": [{"binding": "2 of its Cl are each bonded to 1 Ti of the surface; its Al is bonded to 1 Si of the surface.", "closest_bonds": ["adsorbate Cl (which had bonds to 1 Al) to surface Ti, 2.55 Å", "adsorbate Cl (which had bonds to 1 Al) to surface Ti, 2.55 Å"], "energy_from_the_same_zero_eV": -2.55}, {"binding": "2 of its Cl are each bonded to 1 Ti of the surface; its Al is bonded to 1 Si and 2 Ti of the surface; its C is bonded to 1 Ti of the surface; 1 of its H is bonded to 1 Ti of the surface. Within the slab 2 Si–Si and 2 Si–Ti bonds opened and 1 Si–Ti and 1 Si–Si bonds formed.", "closest_bonds": ["adsorbate Cl (which had bonds to 1 Al) to surface Ti, 2.45 Å", "adsorbate Cl (which had bonds to 1 Al) to surface Ti, 2.52 Å"], "energy_from_the_same_zero_eV": -2.54}], "structure": {"about": "In Å, from the slab's nearest atom, with z along the outward normal.", "cell_ang": [[12.547, 0.0, 0.0], [-1.763, 12.492, 0.0], [0.0, 0.0, 27.0]], "adsorbate": ["Al 0.43 0.18 2.38", "C -0.46 -0.82 3.80", "H -0.18 -0.44 4.78", "H -0.19 -1.88 3.76", "H -1.55 -0.74 3.71", "Cl -0.13 2.39 2.57", "Cl 2.67 -0.07 2.60"], "nearest_atoms_of_the_slab": ["Si 0.00 0.00 0.00", "Ti 2.78 -0.36 0.09", "Ti -0.73 2.73 0.11", "Si 2.02 2.11 -0.13", "Si 1.00 -2.45 -0.07", "Si 4.55 2.00 -0.07", "Si -2.63 0.79 0.00", "Si 0.95 5.08 -0.08", "Ti -1.87 -1.90 -0.08", "Si 5.50 -1.08 -0.07"]}}, "as_the_other_functionals_relaxed_it": {"rev-vdW-DF2": {"lattice_longer_by_percent": 0.6, "bond_from_its_Cl_to_Ti_ang": 2.53}, "optB88-vdW": {"lattice_longer_by_percent": 1.0, "bond_from_its_Cl_to_Ti_ang": 2.55}}, "orbital_levels_from_the_vacuum_eV": {"about": "An empty level within 1.2 eV of the vacuum is left out.", "r²SCAN+rVV10": {"free_adsorbate": {"highest_filled": -7.84, "lowest_empty": -1.33}}}, "runs_below": "They are those on the slab with its adsorbate, and any that ran out of memory. The references' had like inputs, and are left out with their warnings. The first steps were stopped after six on purpose, which the DFT code can call a failure.", "run_times": ["relaxations with a learned potential, and not DFT (103 atoms): 29 s on one shared H100.", "search for poses with the learned potential PET-MAD-S 1.6.0 and D3 (103 atoms): 1,175 s on 16 vCPUs (Intel Xeon).", "r²SCAN+rVV10 first steps from several poses in the DFT code, 4 runs (103 atoms): 256 to 1,988 s each on 8 vCPUs (AMD EPYC, Intel Xeon).", "r²SCAN+rVV10 relaxation, 5 runs (103 atoms): 89 to 486 s each on 8 vCPUs (AMD EPYC, Intel Xeon).", "r²SCAN+rVV10 single point, 5 runs (103 atoms): 215 to 1,383 s each on 16 vCPUs (AMD EPYC, Intel Xeon).", "rev-vdW-DF2 relaxation, 2 runs (103 atoms): 355 to 454 s each on 8 vCPUs (AMD EPYC, Intel Xeon).", "rev-vdW-DF2 single point, 2 runs (103 atoms): 90 to 264 s each on 16 vCPUs (Intel Xeon).", "vdW-DF2 relaxation, 2 runs (103 atoms): 1,227 to 1,641 s each on 8 vCPUs (AMD EPYC, Intel Xeon).", "vdW-DF2 single point, 2 runs (103 atoms): 88 to 135 s each on 16 vCPUs (AMD EPYC, Intel Xeon).", "optB88-vdW relaxation, 2 runs (103 atoms): 251 to 486 s each on 8 vCPUs (AMD EPYC).", "optB88-vdW single point, 2 runs (103 atoms): 70 to 143 s each on 16 vCPUs (AMD EPYC, Intel Xeon)."]}